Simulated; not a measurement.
{"formula": "V3Cr2Co", "space_group": "P4/mmm", "property": "magnetic moments under pressure", "method": {"name": "r²SCAN, from cells of slightly less and more volume with the shape and atoms relaxed, at 0 K", "program": "dft", "known_error": "In our tests of r²SCAN on three strongly magnetic metals, the net moment's fall with pressure was within 12% of the measured one in two of them, but three times too small in YFe₂, and in 29 crystals whose d ln m/d ln V was 1 or more, another meta-GGA found no magnetic order in half, and typically differed by a factor of two in the rest."}, "notes": ["r²SCAN can give V, Cr or Mn moments that are too large, or that the real metal lacks, and may then make it far too soft. In one test, on ten metals in which a third or more of the atoms were of those elements and had at least 1 μB, three bulk moduli were 24 to 43% below the measured ones, and the rest within 18%.", "The remaining notes are on the crystal's structure and ground state.", "r²SCAN puts the magnetic metals Cr, Fe and Co too low in energy beside many of their compounds, so one that has been made can seem unstable, most of all where that element is among its competing phases.", "r²SCAN can give a metal moments that are too large, or that the real one lacks, and can choose the wrong order."], "structure": {"cell": {"a": 2.921, "c": 8.68}, "sites": [["V", "1a", 0, 0, 0], ["V", "2g", 0, 0, 0.3346], ["Cr", "2h", 0.5, 0.5, 0.1696], ["Co", "1d", 0.5, 0.5, 0.5]], "relaxed_in": "r²SCAN", "starting_structure": "a calculated one from the Alexandria database"}, "values": {"log_moment_slope_with_log_volume": 4.49, "hydrostatic_bulk_modulus_GPa": 163}, "ground_state": {"method": "r²SCAN", "program": "dft", "energy_above_hull_meV_per_atom": 63, "magnetic_order": "ferrimagnetic"}, "notes_on_the_results": {"notes": ["With 2% less and more volume (steps of 0.02 in ln V), and the shape and atoms relaxed, in the same magnetic order, the pressure changes by +3.46 and −3.05 GPa, which is a bulk modulus of 163 GPa. Each 1% of volume changes a by 0.32% and c by 0.36%.", "The integral of the spin density's size, which is 1.15 μB per atom, changes by −8.98% when squeezed and by +8.97% when stretched, so d ln m/d ln V is 4.49. The net moment changes by −0.003 and +0.013 μB per formula unit."]}, "run_times": {"this_property": ["r²SCAN relaxation in a fixed cell, 5 runs (6 atoms, 1,152 k-points, spin-polarised, 3 steps): 8 to 20 s each on 16 vCPUs, summing to 68 s."]}}